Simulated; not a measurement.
{"formula": "Li2W2O7", "space_group": "P-1", "property": "point defect", "of": {"defect": "interstitial Li"}, "method": {"name": "DD-RSH-CAM supercell at one k-point, with the atoms held where r²SCAN left them after a search in PBEsol, and corrected for its size", "program": "VASP 6.6.1, with our DFT code for the band gap and the permittivities, and pydefect 0.10.1 for the correction"}, "notes": ["Charges from +1 to −1 were calculated, in a supercell of 88 atoms whose images lie 9.6 Å apart. There, at one mean-value k-point, away from Γ, VASP relaxed eight defect structures with PBEsol, and then, with r²SCAN, the best at each charge that the defect held. A relaxation stops, often at its first step in the second functional, once it is predicted to gain under 4 meV more in the first or 8 meV in the second, and that gain is counted. One that runs out of steps may have up to 50 meV left. The size correction (after Kumagai and Oba) uses a static permittivity of 5.9 to 11.6 by axis.", "Only its likeliest places were calculated, so a lower one may have been missed. Only the nearest neighbours are listed, so longer bonds may be left out.", "The remaining notes are on the crystal's structure and ground state.", "In a wide-gap oxide of Ti, V, Nb, Ta, Mo or W, the gap in r²SCAN is typically 0 to 15% below the measured edge of absorption, by our tests."], "caution": "Some of these results are doubtful; see the notes after them.", "values": {"host_band_gap_eV": 6.88, "stable_charges": [1, 0], "transition_levels": [{"charges": "+1/0", "above_valence_band_eV": 4.88, "below_conduction_band_eV": 2.0}]}, "structure": {"cell": {"a": 5.06, "b": 7.049, "c": 8.33, "alpha": 69.66, "beta": 77.44, "gamma": 84.82}, "sites": [["Li", "2i", 0.3093, 0.2394, 0.4046], ["Li", "2i", 0.1409, 0.5024, 0.7666], ["W", "2i", 0.1873, 0.9507, 0.8354], ["W", "2i", 0.3017, 0.7466, 0.3221], ["O", "2i", 0.0497, 0.1063, 0.6323], ["O", "2i", 0.0799, 0.7118, 0.8679], ["O", "2i", 0.1801, 0.9144, 0.0749], ["O", "2i", 0.1789, 0.5217, 0.3201], ["O", "2i", 0.3553, 0.6868, 0.5362], ["O", "2i", 0.3529, 0.2522, 0.7999], ["O", "2i", 0.4607, 0.0623, 0.266]], "relaxed_in": "r²SCAN", "starting_structure": "a calculated one from the Materials Project"}, "ground_state": {"method": "r²SCAN", "program": "our DFT code", "energy_above_hull_meV_per_atom": 0, "magnetic_order": "none"}, "notes_on_the_results": {"notes": ["VASP then ran DD-RSH-CAM on three of the defect's structures and on the perfect cell, with the atoms held. Those are the states that were stable in r²SCAN or might become so, and the hybrid hasn't tested any other charge. The valence-band top is the perfect cell's highest level, moved by r²SCAN's step from its k-point to the true top, and the gap of 6.9 eV is DD-RSH-CAM's by our DFT code. These values leave out spin–orbit coupling, which narrows the ground state's gap by 0.03 eV. DD-RSH-CAM's share of exact exchange falls from 100% at short range to 29% at long range, which is the inverse of the crystal's electronic permittivity, and is half way between at 0.4 Å. Where a band edge is made of d levels whose shell isn't full, DD-RSH-CAM's gap can be far too wide: by 1 to 3 eV in the monoxides from MnO to NiO (Liu et al., 2020, J. Phys.: Condens. Matter 32, 015502). In our tests it is 0.7 eV too wide in TiO₂, whose shell is empty, and in LiCoO₂, whose cobalt has no moment, it is 6.5 eV where HSE06 gives 4.2.", "As the Fermi level rises through the gap, the defect's charge goes from +1 to 0. (+1/0) lies 4.88 eV above the valence-band top and 2.00 eV below the conduction-band bottom. No negative state was found to be stable in the gap (though the crossing (0/−1) lies only 0.38 eV inside the conduction band).", "Counting from the valence-band top, the study from r²SCAN's energies, in HSE06's gap of 5.1 eV, has (+1/0) at 4.10 eV. That puts (+1/0) 1.01 eV below HSE06's conduction-band bottom.", "At a charge of +1, it has 3 O at 1.86 to 2.06 Å. At a charge of 0, with one unpaired electron and 78% of the atoms' spin on one W, it has 4 O at 1.93 to 2.15 Å.", "At a charge of −1, DD-RSH-CAM leaves a force of 1.4 eV/Å, net of any in the perfect cell, on an atom of a localised state that misses being stable by 0.38 eV, so that state might gain up to some tenths of an eV by relaxing.", "The remaining notes are on the crystal's structure and ground state.", "The crystal's relaxation moved far from the starting structure."], "on_the_method": {"known_error": "This sort of defect wasn't checked systematically, but donors' levels deeper than 0.1 eV were 0.4 eV from measured ones on average, and anion vacancies' 0.2 eV."}}, "run_times": {"this_property": ["Our DFT code, r²SCAN DFPT permittivity and Born charges with their ground state (22 atoms, 45 k-points, further k-points of its own for the field's response): 15 s on 16 vCPUs (AMD EPYC).", "Our DFT code, RPA@r²SCAN dielectric matrix at one q-point with its ground state (22 atoms, 2 k-points, 1,134 empty bands, 150 eV screening cutoff): 20 s on 16 vCPUs (AMD EPYC).", "Our DFT code, DD-RSH-CAM single point (22 atoms, 24 k-points): 59 s on 16 vCPUs (AMD EPYC).", "Our DFT code, DD-RSH-CAM's screened stand-in single point with band energies (22 atoms, 24 k-points, bands at 4 k-points): 1.9 min on 16 vCPUs (AMD EPYC).", "Our DFT code, r²SCAN single point (22 atoms, 45 k-points): 18 s on 4 vCPUs (AMD EPYC).", "Our DFT code, HSE06 single point with band energies (22 atoms, 24 k-points, bands at 4 k-points): 87 s on 16 vCPUs (AMD EPYC).", "Our DFT code, r²SCAN single point with band energies (22 atoms, 72 k-points, bands at 4 k-points): 10 s on 16 vCPUs (AMD EPYC).", "Our DFT code, r²SCAN DFPT Γ-point phonons, permittivity and Born charges with their ground state (22 atoms, 45 k-points, further k-points of its own for the field's response): 45 s on 16 vCPUs (AMD EPYC).", "pydefect, finite-size charge corrections, 9 runs: 2 to 4 s each on 4 vCPUs (AMD EPYC), summing to 27 s.", "Its runs, timed or not, include those on the perfect crystal, and the semilocal search for the defect's structures."]}}